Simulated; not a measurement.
{"formula": "KNaTe", "space_group": "Pnma", "property": "point defect", "of": {"defect": "F on Te's site"}, "method": {"name": "HSE06 supercell at one k-point, with the atoms held where r²SCAN+rVV10 left them after a search in PBEsol, and corrected for its size", "program": "VASP 6.6.1, with our DFT code for the band gap and the permittivities, and pydefect 0.10.1 for the correction", "known_error": "Twenty donors' levels were 0.13 eV from measured ones on average, but the eight deeper than 0.1 eV were 0.3 off and the worst 1.2."}, "notes": ["Only the nearest neighbours are listed, so longer bonds may be left out.", "The remaining notes are on the crystal's structure and ground state.", "The gap in r²SCAN+rVV10 is typically 20 to 30% too narrow, by our tests.", "With spin–orbit coupling a gap in r²SCAN+rVV10 is usually too narrow, so it needn't be nearer the real one than the gap without."], "caution": "Some of these results are doubtful; see the notes after them.", "values": {"host_band_gap_eV": 2.89, "stable_charges": [1, 0], "transition_levels": [{"charges": "+1/0", "above_valence_band_eV": 2.19, "below_conduction_band_eV": 0.71}]}, "structure": {"cell": {"a": 8.491, "b": 5.106, "c": 9.186}, "sites": [["K", "4c", 0.0113, 0.25, 0.1892], ["Na", "4c", 0.1473, 0.25, 0.5747], ["Te", "4c", 0.2767, 0.25, 0.8952]], "relaxed_in": "r²SCAN+rVV10", "starting_structure": "a measured one from the Crystallography Open Database"}, "ground_state": {"method": "r²SCAN+rVV10", "program": "our DFT code", "energy_above_hull_meV_per_atom": 0, "magnetic_order": "none"}, "notes_on_the_results": {"notes": ["Charges from +1 to −1 were calculated, in a supercell of 48 atoms whose images lie 12.5 Å apart. There, at one k-point, VASP relaxed nine defect structures with PBEsol, and then, with r²SCAN+rVV10, the best at each charge that the defect held. A relaxation stops, often at its first step in the second functional, once it is predicted to gain under 4 meV more in the first or 8 meV in the second, and that gain is counted. One that runs out of steps may have up to 50 meV left. The size correction (after Kumagai and Oba) uses a static permittivity of 7.4 to 8.1 by axis.", "VASP then ran HSE06 on three of the defect's structures and on the perfect cell, with the atoms held. Those are the states that were stable in r²SCAN or might become so, and the hybrid hasn't tested any other charge. The valence-band top is the perfect cell's highest level, moved by r²SCAN's step from its k-point to the true top, and the gap of 2.9 eV is HSE06's by our DFT code. These values leave out spin–orbit coupling, which narrows the ground state's gap by 0.20 eV.", "As the Fermi level rises through the gap, the defect's charge goes from +1 to 0. (+1/0) lies 2.19 eV above the valence-band top and 0.71 eV below the conduction-band bottom. No negative state was found to be stable in the gap (though the crossing (0/−1) lies only 0.25 eV inside the conduction band).", "Counting from the valence-band top, the study from r²SCAN+rVV10's energies, in the same gap, has (+1/0) at 2.04 eV.", "At a charge of +1, it has 3 Na at 2.31 to 2.34 Å and 2 K at 2.82 to 3.05 Å, where Te had 4 Na at 3.11 to 3.16 Å and 5 K at 3.52 to 3.65 Å, and lies 1.5 Å off the site. At a charge of 0, with one unpaired electron and 66% of the atoms' spin on five K, one Na, one F and one Te, it has 3 Na at 2.26 to 2.32 Å and 2 K at 2.59 to 2.89 Å, where Te had 4 Na at 3.11 to 3.16 Å and 5 K at 3.52 to 3.65 Å, and lies 1.8 Å off the site.", "HSE06 often makes so wide a gap too narrow, by a few tenths of an eV or, in the widest, by over 2 eV, so levels may lie further from one edge or both than is given, and one just inside the true gap may be missed.", "The remaining notes are on the crystal's structure and ground state.", "An estimate puts this formula's other structure higher. It rests on a stored DFT result in our DFT code's r²SCAN, shifted by a fit to the scale of our DFT code's r²SCAN+rVV10. Only the shift depends on a structure that a learned potential relaxed."]}, "run_times": {"this_property": ["Our DFT code, r²SCAN single point, 2 runs (12 atoms): 6 s (24 k-points) and 15 s (90 k-points) on 4 vCPUs (Intel Xeon).", "Our DFT code, r²SCAN single point with band energies (12 atoms, 24 k-points, bands at 54 k-points): 7 s on 16 vCPUs (Intel Xeon).", "Our DFT code, r²SCAN single point with band energies, 2 runs (12 atoms, bands at 4 k-points): 9 s (24 k-points) and 12 s (54 k-points) on 4 vCPUs (Intel Xeon).", "Our DFT code, HSE06 single point (12 atoms, 45 k-points): 58 s on 16 vCPUs (Intel Xeon).", "Our DFT code, r²SCAN DFPT Γ-point phonons, permittivity and Born charges with their ground state (12 atoms, 54 k-points, 360-point k-mesh for the field's response in a reduced basis): 7.0 min on 16 vCPUs (Intel Xeon).", "pydefect, finite-size charge corrections, 10 runs: 2 to 3 s each on 4 vCPUs (AMD EPYC), summing to 22 s.", "Its runs, timed or not, include those on the perfect crystal, and the semilocal search for the defect's structures."]}}